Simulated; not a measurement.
{"formula": "Tl2FeBr2F2", "space_group": "C2/m", "property": "effective masses", "method": {"name": "r²SCAN+U+rVV10 without spin–orbit coupling or phonons, as the bare bands' conductivity masses, averaged over each edge's carriers at 300 K", "program": "The DFT code and BoltzTraP2 26.3.1"}, "notes": ["The layers lie in the ab plane.", "A carrier's mass is the harmonic mean over directions.", "The distance to the next band is the least at one k-point, among the states within 0.1 eV of the edge.", "Spin–orbit coupling on its heavy atoms can change the masses markedly.", "The moments are held in their order, which a real crystal may have lost at 300 K. Another order, even of nearly the same energy, can halve or double a heavy mass.", "Values are capped at 50 mₑ. A heavier mass is only rough, and the interpolation's noise can make it far too light.", "These masses can depend strongly on the U, and with the same U two codes differed by a quarter in one of our tests. Real carriers in such a crystal may hop as small polarons, which are left out.", "The remaining notes are on the crystal's structure and ground state.", "In our tests on five chlorides and bromides, the gap in r²SCAN with a U was up to 1.5 eV too narrow. We have tested no fluoride, whose gap may be several eV too narrow.", "With spin–orbit coupling a gap in r²SCAN+U+rVV10 is usually too narrow, so it needn't be nearer the real one than the gap without.", "r²SCAN+U+rVV10 can choose the wrong magnetic order, or give one to a crystal that really has none."], "caution": "Some of these results are doubtful; see the notes after them.", "structure": {"cell": {"a": 12.424, "b": 3.973, "c": 7.809, "beta": 122.18}, "sites": [["Tl", "4i", 0.173, 0, 0.7159], ["Fe", "2a", 0, 0, 0], ["Br", "4i", 0.4419, 0, 0.7249], ["F", "4i", 0.1741, 0, 0.0638]], "relaxed_in": "r²SCAN+U+rVV10 (U = 2.5 eV on Fe)", "starting_structure": "a calculated one from the Alexandria database"}, "values": {"electron_mass_mₑ": 0.47, "electron_masses_by_direction_mₑ": {"at 18° from [101]": 0.36, "along b": 0.44, "at 12° from [10−1]": 0.76}, "electron_mass_within_layers_mₑ": 0.49, "electron_density_of_states_mass_mₑ": 0.55, "effective_density_of_conduction_states_at_300_K_per_cm3": 1e+19, "distance_to_the_next_conduction_band_of_its_spin_eV": 0.11, "hole_mass_mₑ": 13, "hole_masses_by_direction_mₑ": {"along b": 4.3, "at 12° from [10−1]": "over 50", "at 17° from [101]": "over 50"}, "hole_mass_within_layers_mₑ": 8.6, "hole_density_of_states_mass_mₑ": 17, "effective_density_of_valence_states_at_300_K_per_cm3": 1.8e+21, "distance_to_the_next_valence_band_of_its_spin_eV": 0.2}, "ground_state": {"method": "r²SCAN+U+rVV10", "program": "dft", "energy_above_hull_meV_per_atom": 45, "magnetic_order": "antiferromagnetic"}, "notes_on_the_results": {"notes": ["Holes: 4.34 mₑ along b, 300 at 12° from [10−1] and 660 at 17° from [101], with a harmonic mean of 12.8. Within the layers the mass runs from 4.34 mₑ along b to 370 along a, with a harmonic mean of 8.58, or 7.99 with the heavier counted as 50. Their density-of-states mass, with all bands and valleys, is 17.4 mₑ. At the edge's own wavevector, the next band of its spin lies 0.43 eV lower. Among the states within 0.1 eV of the edge, that vertical distance falls to about 0.20 eV.", "The magnetic cell is twice as large as the crystal's primitive cell. That folds the bands, so the next band can be the same one, brought from another wavevector."], "on_the_method": {"known_error": "We have no test on magnets or on bands as narrow as its holes', whose masses depend strongly on the functional and the U, and whose real carriers often hop as small polarons."}}, "run_times": {"this_property": ["r²SCAN+U+rVV10 single point with band energies, 6 runs (14 atoms, 120 k-points, spin-polarised): from 13 s (bands at 1 k-point) to 78 s (bands at 320 k-points) on 16 vCPUs (Intel Xeon), summing to 4.4 min.", "BoltzTraP2, band interpolation and Boltzmann transport (14 atoms, 12 bands, 479 irreducible k-points): 8 s on 4 vCPUs (AMD EPYC).", "Together these used 71 vCPU-minutes."]}}